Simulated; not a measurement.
{"formula": "MnRhPdCu", "space_group": "Pma2", "property": "magnetic ground state among collinear orders", "method": {"name": "r²SCAN", "program": "dft", "known_error": "On metals of V to Ni other than oxides and halides in our tests, it told rightly whether a magnet has a net moment or is an antiferromagnet in 82 of 96, made strong magnets' net moments 14% too large on average, and gave moments to 13 of 22 that have no magnetic order. Its competing phases and elements may have used any of our builds. Put on one zero, their energies agreed within 0.13 meV per atom in nine of ten, but about one magnetic run in fifty ended in another state."}, "notes": ["The moments are spins alone, and a site's is that within a sphere whose radius is about 0.4 of its atom's shortest bond.", "Plain r²SCAN's moments in the antiferromagnetic metals that we tested were about right where the measured ones are large, but 1 to 2 μB too high where those are about 2 μB or less. Plain r²SCAN also gives moments, small or large, to many metals that have no magnetic order."], "caution": "Some of these results are doubtful; see the notes after them.", "values": {"magnetic_order": "antiferromagnetic", "kind_of_order_is_decided_in_this_method": true, "net_moment_μB_per_formula_unit": 0.0, "site_moments_μB": {"Mn": [3.9, -3.9], "Rh": [0.14, -0.14], "Pd": [0.05, -0.05]}, "list_of_orders": [{"order": "the ground state's order (spins opposed in half of the Mn–Mn pairs at 3.04 Å, half at 4.30 Å and all at 5.90 Å)", "energy_meV_per_magnetic_atom": -62}, {"order": "spins opposed in all of the Mn–Mn pairs at 3.04 Å, none at 4.30 Å and all at 5.90 Å", "energy_meV_per_magnetic_atom": -45}, {"order": "spins opposed in half of the Mn–Mn pairs at 3.04 Å, all at 4.30 Å and all at 5.90 Å", "energy_meV_per_magnetic_atom": -32}, {"order": "spins opposed in none of the Mn–Mn pairs at 3.04 Å, none at 4.30 Å and all at 5.90 Å", "energy_meV_per_magnetic_atom": -22}, {"order": "parallel spins", "energy_meV_per_magnetic_atom": 0}]}, "structure": {"cell": {"a": 4.281, "b": 4.302, "c": 5.92}, "sites": [["Mn", "2c", 0.25, 0.2323, 0], ["Rh", "2c", 0.25, 0.728, 0.2466], ["Pd", "2c", 0.25, 0.7316, 0.7343], ["Cu", "2c", 0.25, 0.2244, 0.4873]], "relaxed_in": "r²SCAN", "starting_structure": "a calculated one from the Alexandria database"}, "ground_state": {"method": "r²SCAN", "program": "dft", "energy_above_hull_meV_per_atom": 49}, "notes_on_the_results": {"notes": ["By their coarse meshes of k-points, the list's energies can be several meV off.", "The crystal's relaxation began in space group P4mm with 4 atoms in the primitive cell, and didn't keep that symmetry.", "Spins are opposed in all of the Mn–Mn pairs at 2.93 Å and in none at 3.14 Å. The spins form (011) layers 1.6 to 1.9 Å apart, two up and two down. In the usual tetragonal axes of the undistorted crystal, they are (112) layers.", "This is the lowest state found from seven collinear starts. The list's distances and energies, per Mn, are from rougher runs with fewer k-points, on the structure relaxed from parallel spins. With the two compared states relaxed and with the full k-points, this state lies 77 meV per Mn below parallel spins. The list leaves out further states, from −13.8 up."]}}